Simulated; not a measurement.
{"material": "amorphous In₄₅Sn₄₀W₁₅ oxide", "family": "amorphous oxide semiconductors", "design": {"base": "In", "second": "W", "second_percent": 15, "third": "Sn", "third_percent": 40, "fourth": null, "fourth_percent": 0}, "nominal_atomic_percent": {"In": 15.38, "O": 65.81, "Sn": 13.68, "W": 5.13}, "method": "One cell of this glass, which learned potentials quenched from the melt and DFT then relaxed. One cell's values scatter about the glass's. Springs kept the hot anions from pairing. So fast a quench leaves more disorder than a real glass has, and the composition may really crystallise or unmix. VASP then calculated the cells in r²SCAN+rVV10 at one k-point, without spin. A cell counts as relaxed if no force is over 0.15 eV/Å. A learned potential proposes how the ions follow a strain or a field, and directions in which it slides are pinned. That can leave one cell's modulus a fifth too high. The moduli are Voigt's averages, an upper bound. Neighbours are counted within 1.32 times the cation's usual distance to its three nearest anions, and their means are over the cations. The mean bond length averages each kind of bond's median. The formation energy is from the elements' crystals and molecules, whose runs had their own cutoff and k-meshes, with no correction. The electrons' responses are plain r²SCAN's. ε∞ is from our DFT code, by perturbation theory on a 3×3×3 mesh, with the cells as VASP had relaxed them. The ions' part of κ is VASP's, with Born charges from a finite field at one k-point. The spectrum is VASP's, of independent electrons on a 3×3×3 mesh, with the empty bands raised by HSE06's shift. Tauc's line is fitted where α is 30,000 to 200,000 per cm, and no gap is given where it ends well below the cells' lowest transitions. The index is at 633 nm, from our DFT code's ε∞, with that spectrum's dispersion.", "check_against_measurements": {"summary": "Against measurements on dense films and bulk glasses of oxides and oxynitrides, this method's mean error, and its root-mean-square error in a change, were: density 1% low and 5% (45 cases); Young's modulus 18% low and 21% (29 cases); index 1% high and 3% (34 cases); dielectric constant κ 3% low and 37% (76 cases); Tauc gap 13% low and 23% (31 cases, and 1 with no value). Over amorphous materials of all sorts, they were 1% high and 2% for 50 bond lengths, and 1% high and 13% for 53 coordination numbers. No formation energy or thermal conductivity was compared. Those cases had ε∞ from VASP's finite field at one k-point, so the index and κ with our DFT code's ε∞ haven't been compared with measurements.", "properties": {"density": {"bar": "met", "least_change_taken_as_resolved": "12%"}, "Young's modulus": {"bar": "missed, with an error in a change of 21% (23% among films), against a bar of 11% and 64% for predicting no change", "least_change_taken_as_resolved": "26%"}, "refractive index": {"bar": "missed, with an error in a change of 4.1% among films, against a bar of 3.5% and 19% for predicting no change", "least_change_taken_as_resolved": "7%"}, "dielectric constant κ": {"bar": "missed, with an error in a change of 37% (45% among films), against a bar of 15% and 90% for predicting no change", "least_change_taken_as_resolved": "57%"}, "mean bond length": {"bar": "missed, with an error in a change of 2.7% among films, against a bar of 2% and 22% for predicting no change", "least_change_taken_as_resolved": "4%"}, "mean coordination number": {"bar": "missed, with an error in a change of 13% (15% among films), against a bar of 10% and 69% for predicting no change", "least_change_taken_as_resolved": "17%"}}}, "atoms_in_the_cell": {"In": 14, "O": 65, "Sn": 13, "W": 6}, "density_g_per_cm3": 6.83, "youngs_modulus_gpa": 110.115, "mean_coordination": 5.758, "mean_bond_length_angstrom": 2.074, "formation_energy_ev_per_atom": -1.886, "static_dielectric_constant": 17.323, "refractive_index": 2.123, "tauc_gap_ev": 3.333, "bulk_modulus_gpa": 104.637, "shear_modulus_gpa": 41.565, "electronic_dielectric_constant": 4.296, "hse06_gap_between_levels_at_gamma_ev": 2.974, "failures": [], "structure_from_the_learned_potential": {"cubic_cell_side_angstrom": 10.895, "positions_angstrom": {"In": [[8.716, 7.838, 1.735], [7.85, 9.758, 7.023], [2.22, 1.255, 7.319], [3.884, 3.838, 9.502], [5.087, 6.932, 0.664], [1.793, 2.342, 3.931], [5.082, 6.895, 7.642], [3.085, 6.468, 4.629], [1.617, 7.943, 1.964], [6.269, 6.907, 4.315], [7.86, 10.356, 3.787], [5.073, 4.159, 2.586], [2.39, 0.257, 10.792], [8.072, 10.878, 0.322]], "O": [[10.587, 6.951, 2.179], [9.272, 10.052, 1.908], [4.731, 7.356, 5.645], [9.562, 0.106, 7.349], [10.726, 3.819, 8.783], [9.118, 6.891, 10.759], [10.79, 1.432, 3.643], [6.055, 0.374, 10.703], [6.57, 10.365, 5.445], [8.618, 9.483, 9.609], [5.28, 6.296, 2.584], [3.797, 1.546, 9.892], [1.031, 6.45, 10.232], [9.609, 0.992, 10.174], [3.022, 7.163, 8.316], [3.834, 10.186, 5.494], [0.524, 8.7, 8.912], [0.542, 9.191, 3.522], [0.495, 2.329, 6.492], [2.645, 3.261, 7.825], [7.686, 8.204, 3.536], [6.929, 8.203, 0.603], [3.861, 10.721, 1.337], [2.46, 5.172, 6.192], [2.171, 0.197, 3.342], [2.94, 9.588, 9.488], [0.462, 4.127, 2.09], [6.999, 4.637, 0.838], [9.621, 3.97, 0.181], [4.348, 0.838, 7.548], [0.619, 4.159, 4.631], [10.789, 5.963, 7.414], [3.06, 7.645, 0.348], [9.155, 8.025, 6.646], [8.357, 1.56, 4.932], [5.041, 1.059, 3.595], [9.496, 10.007, 4.979], [3.048, 8.423, 3.541], [6.757, 10.68, 2.083], [1.871, 3.527, 10.469], [3.298, 2.121, 5.465], [6.996, 3.563, 3.246], [6.704, 8.26, 7.883], [3.104, 3.201, 2.583], [0.984, 6.715, 4.488], [5.714, 6.678, 9.654], [8.38, 5.971, 8.543], [1.069, 0.84, 9.101], [9.584, 6.401, 4.629], [5.98, 2.857, 9.172], [4.07, 4.885, 0.46], [5.311, 2.456, 1.244], [6.806, 0.413, 8.131], [1.52, 8.613, 5.882], [0.905, 1.415, 0.98], [7.077, 5.502, 5.643], [5.866, 2.715, 5.983], [1.078, 9.64, 0.828], [2.079, 5.936, 2.578], [9.159, 4.771, 2.871], [4.483, 4.8, 4.529], [4.818, 4.827, 7.835], [8.247, 1.989, 1.403], [1.239, 0.135, 5.782], [9.143, 3.993, 6.259]], "Sn": [[10.187, 5.663, 9.525], [4.052, 3.888, 6.261], [2.255, 4.431, 1.26], [0.784, 4.246, 6.882], [10.194, 0.969, 5.585], [5.128, 0.849, 5.64], [7.55, 7.594, 9.62], [10.369, 10.387, 9.031], [10.52, 8.195, 5.145], [0.246, 10.846, 2.282], [7.59, 3.44, 5.154], [0.09, 2.501, 10.307], [8.855, 5.978, 6.562]], "W": [[2.124, 7.968, 9.581], [5.246, 0.798, 1.837], [8.316, 3.762, 1.554], [0.054, 5.447, 3.375], [5.513, 1.184, 9.1], [2.33, 9.756, 4.672]]}}, "structure_relaxed_by_dft": {"cubic_cell_side_angstrom": 10.878, "positions_angstrom": {"In": [[8.7, 7.824, 1.742], [7.84, 9.741, 7.021], [2.22, 1.246, 7.295], [3.879, 3.837, 9.478], [5.098, 6.926, 0.662], [1.796, 2.345, 3.874], [5.081, 6.877, 7.634], [3.076, 6.47, 4.63], [1.615, 7.94, 1.97], [6.253, 6.904, 4.316], [7.852, 10.342, 3.781], [5.031, 4.161, 2.57], [2.385, 0.233, 10.765], [8.05, 10.85, 0.322]], "O": [[10.567, 6.945, 2.187], [9.259, 10.03, 1.901], [4.715, 7.362, 5.647], [9.574, 0.079, 7.336], [10.716, 3.792, 8.765], [9.13, 6.898, 10.747], [10.76, 1.442, 3.635], [6.041, 0.375, 10.695], [6.565, 10.352, 5.44], [8.597, 9.457, 9.581], [5.273, 6.296, 2.583], [3.79, 1.512, 9.859], [1.063, 6.351, 10.299], [9.592, 0.975, 10.154], [3.011, 7.087, 8.336], [3.845, 10.183, 5.48], [0.5, 8.618, 8.945], [0.549, 9.184, 3.524], [0.476, 2.317, 6.516], [2.645, 3.246, 7.807], [7.672, 8.192, 3.536], [6.922, 8.211, 0.594], [3.85, 10.691, 1.325], [2.45, 5.165, 6.182], [2.172, 0.199, 3.315], [2.943, 9.533, 9.452], [0.447, 4.134, 2.075], [6.997, 4.698, 0.818], [9.607, 3.985, 0.167], [4.357, 0.853, 7.512], [0.615, 4.145, 4.622], [10.783, 5.956, 7.435], [3.065, 7.638, 0.374], [9.158, 8.018, 6.664], [8.334, 1.566, 4.922], [5.023, 1.092, 3.579], [9.487, 9.993, 4.97], [3.046, 8.411, 3.535], [6.749, 10.682, 2.092], [1.881, 3.469, 10.445], [3.283, 2.124, 5.429], [6.972, 3.579, 3.224], [6.7, 8.234, 7.865], [3.073, 3.233, 2.525], [0.973, 6.707, 4.514], [5.721, 6.643, 9.64], [8.37, 5.933, 8.552], [1.074, 0.802, 9.076], [9.559, 6.394, 4.636], [5.968, 2.869, 9.171], [4.044, 4.909, 0.437], [5.3, 2.474, 1.224], [6.822, 0.409, 8.135], [1.536, 8.605, 5.886], [0.899, 1.409, 0.979], [7.064, 5.505, 5.652], [5.868, 2.723, 5.965], [1.059, 9.618, 0.807], [2.053, 5.935, 2.601], [9.138, 4.764, 2.882], [4.479, 4.805, 4.517], [4.814, 4.818, 7.813], [8.224, 2.007, 1.367], [1.23, 0.144, 5.739], [9.143, 3.991, 6.238]], "Sn": [[10.177, 5.622, 9.55], [4.041, 3.882, 6.24], [2.212, 4.489, 1.202], [0.784, 4.237, 6.878], [10.169, 0.984, 5.579], [5.133, 0.864, 5.609], [7.549, 7.567, 9.604], [10.359, 10.335, 9.028], [10.515, 8.189, 5.158], [0.24, 10.831, 2.279], [7.581, 3.453, 5.135], [0.085, 2.477, 10.286], [8.844, 5.971, 6.578]], "W": [[2.125, 7.92, 9.596], [5.23, 0.809, 1.815], [8.285, 3.778, 1.544], [0.046, 5.446, 3.386], [5.507, 1.189, 9.074], [2.332, 9.755, 4.667]]}}, "run_times": ["r²SCAN response to a field in our DFT code, 4 runs (98 to 102 atoms): 31 to 36 s each on one H100."]}